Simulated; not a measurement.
{"formula": "TiGeO4", "space_group": "Cmmm", "property": "electronic permittivity and Born charges", "method": {"name": "HSE06 perturbation theory, with the ions held, on the structure from r²SCAN", "program": "dft", "known_error": "In our tests of HSE06 on 19 crystals without moments, the electronic permittivity was typically 2% from the measured one, and at worst 35% too low."}, "notes": ["The indices and the reflectance, at normal incidence, hold well below the gap and above the vibrations, and the polarisability is by Clausius and Mossotti's relation. A single permittivity is a mean over directions, and the single index and the reflectance follow from the mean electronic permittivity. The principal indices are listed lowest first, and the birefringence is their spread.", "Tensors have x along a and y in the plane of a and b, and a Born tensor is that of the atom at its site's listed position, with a row for each direction of the field. An element's sites are numbered in the structure's order.", "The structure's stability wasn't tested in HSE06.", "The remaining notes are on the crystal's structure and ground state.", "The gap in r²SCAN is typically 20 to 30% too narrow, by our tests."], "structure": {"cell": {"a": 6.384, "b": 6.42, "c": 2.894}, "sites": [["Ti", "2a", 0, 0, 0], ["Ge", "2c", 0.5, 0, 0.5], ["O", "4h", 0.2002, 0, 0.5], ["O", "4i", 0, 0.3098, 0]], "relaxed_in": "r²SCAN", "starting_structure": "a calculated one, made by putting other elements into a structure from the Materials Project or the Crystallography Open Database and relaxing it with the learned potential PET-OMat"}, "values": {"electronic_permittivity": 4.88, "refractive_index": 2.21, "principal_refractive_indices": [2.113, 2.174, 2.337], "birefringence": 0.224, "reflectance_below_the_gap": 0.142, "electronic_polarisability_Å3_per_formula_unit": 7.99, "electronic_permittivity_tensor": [[4.46, 0, 0], [0, 4.73, 0], [0, 0, 5.46]], "born_charges_e": [{"site": "Ti", "mean": 5.62, "tensor": [[4.06, 0, 0], [0, 5.68, 0], [0, 0, 7.13]]}, {"site": "Ge", "mean": 4.82, "tensor": [[5.55, 0, 0], [0, 4.42, 0], [0, 0, 4.48]]}, {"site": "O1", "mean": -2.74, "tensor": [[-3.4, 0, 0], [0, -1.29, 0], [0, 0, -3.54]]}, {"site": "O2", "mean": -2.48, "tensor": [[-1.41, 0, 0], [0, -3.76, 0], [0, 0, -2.26]]}]}, "ground_state": {"method": "r²SCAN", "program": "dft", "energy_above_hull_meV_per_atom": 15, "magnetic_order": "none"}, "run_times": {"this_property": ["HSE06 single point (6 atoms, 64 k-points): 6 s on 16 vCPUs (AMD EPYC).", "HSE06 DFPT permittivity and Born charges with their ground state, 2 runs (6 atoms): 86 s (64 k-points) and 9.4 min (432 k-points) on 16 vCPUs (AMD EPYC).", "Together these used 2.9 vCPU-hours."]}}